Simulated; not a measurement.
{"formula": "AmBrCl", "space_group": "Pnma", "property": "refractive index and optical absorption", "method": {"name": "r²SCAN+rVV10 by independent particles, moved to HSE06's gap, without excitons, local fields, phonons or spin–orbit coupling", "program": "dft", "known_error": "In our test on PbTe, whose gap spin–orbit coupling nearly closes, this method falsely made it a solar cell of 28% efficiency."}, "notes": ["The onsets share the error of HSE06's gap. We have no test on such magnets, and in our tests on four magnetic dioxides of actinides HSE06 missed the measured gap by 0.3 eV on average.", "The remaining notes are on the crystal's structure and ground state.", "Nearly all the compounds of Am from which the hull is built are copies of like elements' compounds, so a missing competing phase is likelier than usual.", "In our tests against measurement, r²SCAN bound trivalent americium too weakly, by about 0.8 eV for each Am atom, and tetravalent by 0.4. So it can make americium divalent where it really isn't.", "r²SCAN puts the filled 5f levels of americium too high and the empty ones too low, so the real gap may be much wider than r²SCAN's, as it was by 1.5 to 2 eV in our tests of three dioxides.", "With spin–orbit coupling a gap in r²SCAN+rVV10 is usually too narrow, so it needn't be nearer the real one than the gap without.", "r²SCAN+rVV10 can choose the wrong magnetic order, or give one to a crystal that really has none."], "caution": "Some of these results are doubtful; see the notes after them.", "structure": {"cell": {"a": 7.726, "b": 4.479, "c": 9.019}, "sites": [["Am", "4c", 0.2332, 0.25, 0.1277], ["Br", "4c", 0.4714, 0.25, 0.8325], ["Cl", "4c", 0.3563, 0.25, 0.4347]], "relaxed_in": "r²SCAN+rVV10", "starting_structure": "a guess, made by putting other elements into another crystal's structure, with its cell estimated from like compounds, by learned potentials and a fit to DFT's volumes"}, "values": {"refractive_index_at_long_wavelengths": 2.15, "electronic_permittivity": 4.61, "refractive_index_at_589_nm": 2.28, "refractive_index_at_589_nm_by_polarisation": {"along a": 2.28, "along b": 2.3, "along c": 2.26}, "birefringence_at_long_wavelengths": 0.022, "birefringence_at_589_nm": 0.037, "abbe_number": null, "onset_of_direct_absorption_at_1_per_μm_eV": 2.41, "onset_above_band_gap_eV": 0.15, "onset_of_direct_absorption_at_10_per_μm_eV": 3.16, "direct_absorption_at_589_nm_per_μm": 0, "efficiency_of_an_ideal_solar_cell_0.5_μm_thick_by_direct_absorption_percent": 12.9}, "ground_state": {"method": "r²SCAN+rVV10", "program": "dft", "energy_above_hull_meV_per_atom": 0, "magnetic_order": "ferromagnetic"}, "notes_on_the_results": {"notes": ["Spin–orbit coupling takes much of r²SCAN+rVV10's gap, so this spectrum, which lacks it, may be far from the real one.", "Every transition is moved up by 1.21 eV, which makes the least direct gap 2.31 eV, as in HSE06. The band gap in HSE06 is 2.26 eV, and without phonons nothing is absorbed between the two.", "The transition across r²SCAN+rVV10's least direct gap, at Γ, is weak: its Kane energy 2|p|²/m is 0.23 eV, as a mean over polarisations (0.00 along a, 0.40 along b and 0.28 along c). That is summed over the 6 transitions within about 0.03 eV of the lowest. No transition at that point up to 3.0 eV higher has a mean Kane energy of 1 eV.", "Some polarisation reaches 1 per μm at 2.39 eV, and at 2.50 eV all of them do, a spread of 0.11 eV. By axis, it is first reached at 2.50 eV along a, 2.39 eV along b and 2.40 eV along c.", "Up to 9 eV, the mean ε₂, smoothed by 0.1 eV, has a peak of 3.1 at 3.8 eV.", "The mean index rises by 0.1470 from 656 to 486 nm, for an Abbe number of 8.7, which doesn't count, since the crystal absorbs at or near those wavelengths.", "Sunlight (AM1.5G) offers 9.5 mA/cm² above the band gap of 2.26 eV, of which a film 500 nm thick on a mirror, with no reflection at its front, absorbs 7.2. With only the radiative loss of a perfect absorber with that gap, a film's efficiency would be 12.9%. That is as uncertain as the absorption near the edge.", "The shift exceeds the gap that it corrects, so the strength of the absorption near the edge is uncertain. Where that absorption is strong, the index is uncertain too, even at long wavelengths. In a magnet one shift for all transitions is crude, and those within an ion's own shell, which colour many such crystals, are missing. If p, d or f levels of Am form a band edge, spin–orbit coupling mixes them, which can brighten a weak or forbidden transition, though not one that parity forbids, and can shrink the spread between polarisations. r²SCAN+rVV10 misplaces the f levels of Am, so the transitions from or to them are unreliable.", "Spin–orbit coupling, which is left out, narrows the band gap by an estimated 0.53 eV, and may move the onsets by as much. The absorption at 589 nm could then be much stronger. A solar cell's efficiency could be far from this one."]}, "run_times": {"this_property": ["HSE06 single point with band energies (12 atoms, 45 k-points, bands at 8 k-points, spin-polarised): 5.2 min on 16 vCPUs (Intel Xeon).", "r²SCAN+rVV10 single point with independent-particle optics, 2 runs (12 atoms, 144 k-points, spin-polarised): 59 s (1 k-point for the optics, 67 empty bands) and 3.6 min (105 empty bands, k·p interpolation between the k-points) on 16 vCPUs.", "Together these used 2.6 vCPU-hours."]}}